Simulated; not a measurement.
{"what": "The passage of one Na atom through monolayer 1H-WS₂ with two S vacancies, one in each face and as close as they can be.", "series": ["Metals through monolayer 1H-WS₂ with two S vacancies, one in each face and as close as they can be (the metal changes)", "Na through openings in monolayer 1H-WS₂ (the opening changes)", "Na through sheets with two chalcogen vacancies, one in each face and as close as they can be (the sheet changes)"], "method": "Plane-wave PAW DFT in our DFT code, with a smooth cutoff about 330 eV, Gaussian smearing of 0.01 eV, a dipole correction and a search for lower electronic states at each minimum and top. Structures, and every value that names no other method, are from r²SCAN+rVV10 on Γ alone, at its own lattice constant. The values of HSE06+rVV10, rev-vdW-DF2, RPBE are single points at those structures, and not their own minima or saddles. HSE06's rVV10 has our DFT code's own fitted damping. RPBE has no dispersion. Each value under energies includes the change that r²SCAN+rVV10 gave on a Γ-centred 3×3 k-mesh. The periodic cell is neutral, with one guest, and the sheet free-standing, with no substrate, metal film or field. Energies are static, with no zero-point or thermal terms, and with collinear spin and no spin–orbit coupling.", "search": "The learned potential PET-MAD-S 1.6 proposed the structures: it dropped the atom on up to ten spots of each face (or of one, where they're alike) and put it at 16 random places in the sheet, all within 2.4 Å of the defect's middle, and relaxed 12 ways through, of which 3 had their minima relaxed in DFT. The minima and tops given here were then relaxed in r²SCAN+rVV10, with every atom free and the cell fixed, the tops by a climbing elastic band. The atom was also dropped into the widest channel in r²SCAN+rVV10 itself. The path is the lowest over all those hops, which may be joined through copies by symmetry. Hops that looked far lower than the highest weren't climbed. No path was tried on which the atom stays behind in place of one of the sheet's, so a lower route may exist.", "lab_check": "The barriers are unchecked, as we found no measured one for a metal's passage through a known opening. Against related measurements, mostly on supported sheets or bulk crystals, r²SCAN+rVV10 missed two of our marks. Taking a top under the free atom's energy plus 0.3 eV as passable, it gave 4 of 5 reported outcomes (3 of them inferred with DFT's help), but not the only one that was blocked, Au at bilayer silica. For K on graphene it gave a binding 46% (0.46 eV) stronger, and a height just over 7% lower, than those on graphite, against marks of 25% and 7%. It met our marks on 6 bond lengths in graphene's holes (1.2% off on average; 4 are EXAFS fits of N-doped carbon powders) and on adatoms' sites and magnetism (5 of 6 right, but not Co's site).", "known_errors": "The search can miss a lower path or minimum. A second one, with other random starts and twice the effort, moved 5 of 58 random cases' barriers by over 0.1 eV: one down by 0.4 eV (53%), and four up by 8 to 14%. Another learned potential led DFT to a barrier over 0.1 eV lower in 2 of 27 (by 4 to 5%), and to such a deeper minimum in 1 of 28 (by 7% of its binding). Cells about twice as large moved 10 barriers by 0.05 eV on average (1.5% of their mean, but 45% of the smallest), and their binding energies by up to 7%, though the cases that depend most on the k-mesh weren't among them. In 4 cases VASP, on the same structures, differed by up to 0.02 eV in the barrier (at most 8%) and up to 0.13 eV in the binding energy (29% of that one).", "definitions": "A minimum counts if the guest has pulled none of the sheet's atoms from its place and lies within 3.2 Å of the defect's axis, or else only where no other was found. A landing is the lowest such one that an atom dropped from that side relaxed into, which can lie within the sheet, or at which the proposed paths stopped at over 2.1 Å from the middle on that side, if the way from there has the same top. A barrier is the path's top over that landing, so it leaves out the energy to get away again afterwards. The binding energy is the free atom's and the empty sheet's, less that of the deepest minimum that counts, which needn't lie on the path. A height is over the sheet's middle plane, as that lies about the atom. The solid metal is bcc Na.", "empty_sheet": {"cell": "W27S52", "unstrained_lattice_constant_A": 3.17, "faces_are_alike": true, "widest_straight_channel_radius_to_the_nuclei_A": 1.73, "cell_moment_muB": {"r²SCAN+rVV10": 0.0, "HSE06+rVV10": 0.0, "rev-vdW-DF2": 0.0, "RPBE": 0.0}, "highest_filled_and_lowest_empty_level_from_the_upper_vacuum_eV": {"r²SCAN+rVV10": [-5.91, -4.51], "HSE06+rVV10": [-6.18, -4.34]}, "about": "This is the lowest form that was found from starts near the plain cut. One whose atoms have hopped to other sites could be lower.", "largest_move_as_the_opening_relaxed_A": 0.19}, "free_atom_moment_muB": {"r²SCAN+rVV10": 1.0, "HSE06+rVV10": 1.0, "rev-vdW-DF2": 1.0, "RPBE": 1.0}, "energies": {"barrier_from_above_eV": {"r²SCAN+rVV10": 7.45, "HSE06+rVV10": 7.31, "rev-vdW-DF2": 7.37, "RPBE": 7.75}, "binding_energy_eV": {"r²SCAN+rVV10": 2.16, "HSE06+rVV10": 2.18, "rev-vdW-DF2": 1.87, "RPBE": 1.61}, "top_over_the_free_atom_eV": {"r²SCAN+rVV10": 5.29, "HSE06+rVV10": 5.13, "rev-vdW-DF2": 5.51, "RPBE": 6.14}, "deepest_minimum_over_the_solid_metal_eV": {"r²SCAN+rVV10": -1.02}, "top_over_the_solid_metal_eV": {"r²SCAN+rVV10": 6.42}, "deepest_minimum_over_an_adatom_on_the_perfect_sheet_eV": {"r²SCAN+rVV10": -1.11, "HSE06+rVV10": -1.22, "rev-vdW-DF2": -1.11, "RPBE": -1.2}, "top_over_an_adatom_on_the_perfect_sheet_eV": {"r²SCAN+rVV10": 6.34, "HSE06+rVV10": 6.09, "rev-vdW-DF2": 6.26, "RPBE": 6.55}}, "agreement": {"barrier_from_above": "The 4 functionals span 0.44 eV (6% of r²SCAN+rVV10's value), and agree on the sign.", "binding_energy": "The 4 functionals span 0.57 eV (26% of r²SCAN+rVV10's value), and agree on the sign.", "top_over_the_free_atom": "The 4 functionals span 1.01 eV (19% of r²SCAN+rVV10's value), and agree on the sign."}, "rates": {"about": "log₁₀ of the passages a second of an atom at the upper landing, by Arrhenius's law with an assumed, and not calculated, attempt frequency of 10¹³ per second. It leaves out getting away on the far side, and the atom's leaving by easier ways.", "at_100_C": {"r²SCAN+rVV10": -87.6, "HSE06+rVV10": -85.7, "rev-vdW-DF2": -86.5, "RPBE": -91.7, "spread_in_decades": 5.9}, "at_400_C": {"r²SCAN+rVV10": -42.8, "HSE06+rVV10": -41.7, "rev-vdW-DF2": -42.2, "RPBE": -45.0, "spread_in_decades": 3.3}}, "landing_from_above": {"height_A": 2.85, "nearest_neighbours_A": {"S": [3.21, 3.22], "W": [3.3, 3.3, 3.32]}, "guest_hirshfeld_moment_muB": 0.01, "guest_bader_charge_e": 0.89, "largest_move_of_a_sheet_atom_A": 0.09, "cell_moment_muB": {"r²SCAN+rVV10": 1.0, "HSE06+rVV10": 1.0, "rev-vdW-DF2": 1.0, "RPBE": 1.0}, "highest_filled_and_lowest_empty_level_from_the_upper_vacuum_eV": {"r²SCAN+rVV10": [-4.44, -3.97], "HSE06+rVV10": [-4.74, -3.81]}}, "top_of_the_path": {"height_A": -0.0, "nearest_neighbours_A": {"W": [2.4, 2.59, 2.6, 3.29, 3.3]}, "guest_hirshfeld_moment_muB": 0.02, "guest_bader_charge_e": 0.73, "sheet_bonds_opened": ["W–W from 2.84 to 4.80 Å", "W–W from 2.84 to 4.79 Å"], "sheet_bonds_made": ["S–W from 4.14 to 2.51 Å", "S–W from 4.14 to 2.51 Å"], "largest_move_of_a_sheet_atom_A": 1.71, "cell_moment_muB": {"r²SCAN+rVV10": 1.0, "HSE06+rVV10": 1.0, "rev-vdW-DF2": 1.0, "RPBE": 1.0}, "highest_filled_and_lowest_empty_level_from_the_upper_vacuum_eV": {"r²SCAN+rVV10": [-5.21, -4.81], "HSE06+rVV10": [-5.47, -4.7]}, "energy_of_bending_the_sheet_alone_eV": 5.64}, "path": {"about": "From above to below, in r²SCAN+rVV10, without the finer mesh. Energies count from the landing from above, and the images' include the smearing's entropy.", "steps": [{"minimum_eV": 0.0, "height_A": 2.85, "nearest_neighbours_A": {"S": [3.21, 3.22], "W": [3.3, 3.3, 3.32]}}, {"hop": "climbed", "top_eV": 7.36, "images_height_A": [2.85, 2.61, 2.35, 1.14, -0.0, -1.21, -2.06, -2.45, -2.85], "images_eV": [0.0, 1.32, 4.15, 5.91, 7.36, 5.77, 4.42, 1.08, 0.0], "images_cell_moment_muB": [1.0, 1.0, 1.0, 1.0, 1.0, 1.0, 1.0, 1.0, 1.0]}, {"minimum_eV": 0.0, "height_A": -2.85, "nearest_neighbours_A": {"S": [3.21, 3.22], "W": [3.3, 3.3, 3.32]}}], "crosses_this_far_from_the_axis_A": 1.0, "higher_paths_tops_eV": [9.07, 9.18]}, "structures": {"about": "Cartesian positions in Å, from r²SCAN+rVV10, of the guest and of 24 of the sheet's atoms about its way.", "cell": [[14.265, 8.236, 0.0], [-14.265, 8.236, 0.0], [0.0, 0.0, 17.0]], "empty": ["W 3.12 -1.80 0.00", "W 1.42 0.82 0.00", "S 3.05 0.02 1.56", "S 3.05 0.02 -1.56", "W 4.71 0.92 0.00", "W -1.42 0.82 0.00", "W -3.15 3.62 0.00", "S -1.54 2.64 1.56", "S -1.54 2.64 -1.56", "W 0.00 3.60 0.00", "S 1.54 2.64 1.56", "S 1.54 2.64 -1.56", "W 3.15 3.62 0.00", "S 4.74 2.74 1.56", "S 4.74 2.74 -1.56", "W -3.12 -1.80 0.00", "S -1.51 -2.65 1.56", "S -1.51 -2.65 -1.56", "W 1.56 -4.54 0.00", "W 0.00 -1.64 0.00", "S 1.51 -2.65 1.56", "S 1.51 -2.65 -1.56", "S -3.05 0.02 1.56", "S -3.05 0.02 -1.56"], "landing_from_above": ["Na 0.01 0.12 2.85", "W 3.15 -1.80 0.00", "W 1.50 0.78 -0.02", "S 3.10 0.01 1.56", "S 3.11 0.01 -1.58", "W 4.73 0.91 0.00", "W -1.49 0.77 -0.02", "W -3.15 3.62 0.00", "S -1.54 2.62 1.55", "S -1.55 2.64 -1.56", "W 0.00 3.59 -0.01", "S 1.55 2.62 1.55", "S 1.55 2.64 -1.56", "W 3.15 3.62 0.00", "S 4.75 2.74 1.56", "S 4.75 2.74 -1.56", "W -3.15 -1.80 0.00", "S -1.53 -2.63 1.56", "S -1.53 -2.64 -1.56", "W 1.56 -4.52 0.01", "W -0.01 -1.59 -0.01", "S 1.52 -2.63 1.56", "S 1.52 -2.64 -1.56", "S -3.10 0.00 1.57", "S -3.11 0.00 -1.58"], "top_of_the_path": ["Na 0.82 0.48 0.00", "W 3.16 -1.84 0.00", "W 2.90 1.67 0.00", "S 3.35 -0.06 1.59", "S 3.35 -0.06 -1.59", "W 5.13 0.64 0.00", "W -1.77 0.59 0.00", "W -3.11 3.55 0.00", "S -1.52 2.51 1.53", "S -1.52 2.51 -1.53", "W -0.02 3.66 0.00", "S 1.63 2.93 1.59", "S 1.63 2.93 -1.59", "W 3.12 4.12 0.00", "S 4.65 2.68 1.50", "S 4.65 2.68 -1.50", "W -3.31 -1.91 0.00", "S -1.74 -2.76 1.61", "S -1.74 -2.76 -1.61", "W 1.51 -4.47 0.00", "W -0.37 -1.82 0.00", "S 1.41 -2.57 1.53", "S 1.41 -2.57 -1.53", "S -3.27 -0.13 1.61", "S -3.27 -0.13 -1.61"]}, "run_times": ["relaxation with r²SCAN+rVV10 in our DFT code (3 atoms): 5 s on 8 vCPUs (AMD EPYC).", "starting structures, relaxed by the learned potential PET-MAD-S 1.6 (79 atoms): 45 s on 4 vCPUs (AMD EPYC).", "r²SCAN+rVV10 relaxations in our DFT code, with searches for lower electronic states, 19 runs (79 to 80 atoms): 65 to 391 s each on 16 vCPUs (AMD EPYC, Intel Xeon).", "a search for resting places and paths, by the learned potential PET-MAD-S 1.6 (80 atoms): 1,009 s on 8 vCPUs (AMD EPYC).", "r²SCAN+rVV10 climbing elastic band in our DFT code, with a search for lower electronic states at its top, 3 runs (80 atoms): 855 to 1,040 s each on 16 vCPUs (AMD EPYC).", "single points in our DFT code, with searches for lower electronic states, by r²SCAN+rVV10, rev-vdW-DF2, RPBE, 4 runs (1 to 80 atoms): 23 to 1,078 s each on 16 vCPUs (AMD EPYC, Intel Xeon).", "HSE06+rVV10 single point in our DFT code, started from r²SCAN+rVV10's, with searches for lower electronic states, 4 runs (1 to 80 atoms): 13 to 41 s each on one H200.", "single points in our DFT code, with searches for lower electronic states, by r²SCAN+rVV10 (79 atoms): 534 s on 16 vCPUs (AMD EPYC).", "r²SCAN+rVV10 relaxation of the solid metal in our DFT code (1 atoms): 6 s on 8 vCPUs (AMD EPYC)."]}